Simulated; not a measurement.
{"solid": "Rh2Si", "about": "A crystal that was tested as a rival to conductors in their atomic layer deposition. It may be unstable, or no solid at these temperatures. It was relaxed from a database's structure, with no shaking. No other forms were searched, so this needn't be the lowest or the usual one.", "method": "Plane-wave PAW DFT, with no Hubbard U or spin–orbit coupling. rev-vdW-DF2 made the structures, and the other functionals are single points on those. Each energy had a search for lower electronic states, and is extrapolated to no smearing. optB88-vdW is close kin to rev-vdW-DF2, so their agreement shows little, and RPBE has no dispersion, which leaves layered and molecular crystals strained or unbound. Every functional's thermal terms come from rev-vdW-DF2's harmonic phonons (by phonopy), at a fixed volume, with no electronic, magnetic or configurational entropy. Melting, sublimation and other changes of phase are ignored.", "lab_check": "Against 26 measured enthalpies of formation of silicides and aluminides, the mean absolute error was 0.032 eV an atom (5.9% of the mean size) in rev-vdW-DF2, 0.046 (8.6%) in r²SCAN+rVV10, 0.049 (9.1%) in optB88-vdW and 0.026 (4.8%) in RPBE. In rev-vdW-DF2, 226 differences between them of over 0.1 eV an atom (0.29 on average) were 15% off, and 100% had the right sign. So rev-vdW-DF2 met our pass mark (0.07 eV an atom and 15%, with differences under 50% off and 85% right in sign). Other solids weren't checked.", "formation_in_eV_an_atom": {"from": "solid Rh and solid Si", "static_energy": {"rev-vdW-DF2": -0.69, "r²SCAN+rVV10": -0.752, "optB88-vdW": -0.635, "RPBE": -0.705}, "agreement_on_that": "The methods agree on the sign, and range over 0.12 eV an atom, or 17% of their mean.", "enthalpy_at_298_K": {"rev-vdW-DF2": -0.692, "r²SCAN+rVV10": -0.754, "optB88-vdW": -0.636, "RPBE": -0.706}, "free_energy_at_200_°C": {"rev-vdW-DF2": -0.699, "r²SCAN+rVV10": -0.76, "optB88-vdW": -0.643, "RPBE": -0.713}, "free_energy_at_300_°C": {"rev-vdW-DF2": -0.7, "r²SCAN+rVV10": -0.762, "optB88-vdW": -0.645, "RPBE": -0.715}, "free_energy_at_400_°C": {"rev-vdW-DF2": -0.702, "r²SCAN+rVV10": -0.764, "optB88-vdW": -0.646, "RPBE": -0.716}}, "in_rev-vdW-DF2": {"space_group": "Pnma (62)", "volume_in_Å³_an_atom": 13.28, "shortest_distances_in_Å": {"Rh–Rh": 2.78, "Rh–Si": 2.404}, "structure": {"cell": {"a_Å": 5.451, "b_Å": 3.947, "c_Å": 7.409, "alpha": 90.0, "beta": 90.0, "gamma": 90.0}, "fractional_positions": "Si 0.7791 0.2500 0.3948; Si 0.2209 0.7500 0.6052; Si 0.2791 0.2500 0.1052; Si 0.7209 0.7500 0.8948; Rh 0.0258 0.7500 0.3025; Rh 0.9742 0.2500 0.6975; Rh 0.5258 0.7500 0.1975; Rh 0.4742 0.2500 0.8025; Rh 0.3406 0.2500 0.4296; Rh 0.6594 0.7500 0.5704; Rh 0.8406 0.2500 0.0704; Rh 0.1594 0.7500 0.9296"}, "phonons": {"atoms_in_the_supercell": 48, "highest_in_cm⁻¹_with_no_LO–TO_splitting": 366, "zero_point_energy_in_eV_an_atom": 0.038, "entropy_at_298_K_in_J/K_a_mole_of_formula_units": 86.6}}, "run_times": ["rev-vdW-DF2 relaxation of a crystal (12 atoms): 17 s on 16 vCPUs (AMD EPYC).", "rev-vdW-DF2 single point, with a search for lower electronic states (12 atoms): 26 s on 16 vCPUs (AMD EPYC).", "r²SCAN+rVV10 single point, with a search for lower electronic states (12 atoms): 39 s on 16 vCPUs (AMD EPYC).", "optB88-vdW single point, with a search for lower electronic states (12 atoms): 27 s on 16 vCPUs (AMD EPYC).", "RPBE single point, with a search for lower electronic states (12 atoms): 29 s on 16 vCPUs (AMD EPYC).", "rev-vdW-DF2 forces for phonopy's finite displacements, in the DFT code (48 atoms): 147 s on 16 vCPUs (AMD EPYC)."]}